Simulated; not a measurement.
{"formula": "LiAmS2", "space_group": "R-3m", "property": "relaxed structure and formation energy", "method": {"name": "r²SCAN", "program": "dft", "known_error": "On compounds of Pa to Cm in our tests, with or without rVV10, it missed over 50 measured formation enthalpies by 0.07 to 0.08 eV per atom and 147 volumes by 2.2% on average."}, "notes": ["DFT took every step of the relaxation. No distortion of lower symmetry was looked for, except any that an order of spins or orbitals brings, so the crystal may be unstable against one.", "The values with spin–orbit coupling rest on a further run, with no atom moved and the spins started along c. All the others leave it out. With Pa to Cm we haven't tested the coupling's effect on the formation energy against measurement, and it can differ much between functionals and between programs.", "The hull is built from a list of measured and predicted phases of these elements, in the same method. Most of those were relaxed by a learned potential and then loosely by DFT, which in a few left the potential's cell as it was.", "In our tests the cohesive energies of Th to Cm missed by up to 1 eV per atom.", "The density takes Am's mass number as 243.", "The states at the Fermi level are averaged over about 0.1 eV.", "Nearly all the compounds of Am from which the hull is built are copies of like elements' compounds, so a missing competing phase is likelier than usual.", "A partly filled 5f shell has several states in r²SCAN, and a calculation can end in one that is up to 0.1 eV per atom above the lowest, with another gap and another ranking of the magnetic orders. In our tests against measurement, r²SCAN bound trivalent americium too weakly, by about 0.8 eV for each Am atom, and tetravalent by 0.4. So it can make americium divalent where it really isn't.", "The moments on americium are the spins alone, without the orbital moment. In trivalent americium, the usual kind, the orbital moment cancels the spin, so americium may really have no moment.", "Americium has no stable isotope, so this crystal is radioactive.", "r²SCAN puts the filled 5f levels of americium too high and the empty ones too low, which can close a gap, and then makes its magnetic order unreliable.", "r²SCAN can give a metal moments that are too large, or that the real one lacks, and can choose the wrong order."], "values": {"formation_energy_eV_per_atom": -1.809, "energy_above_hull_meV_per_atom": 13, "cohesive_energy_eV_per_atom": 4.25, "band_gap_eV": 0.0, "states_at_fermi_level_per_eV_per_atom": 0.58, "unenhanced_sommerfeld_coefficient_mJ_per_K2_per_mol_of_atoms": 1.37, "density_g_per_cm3": 6.12, "volume_Å3_per_atom": 21.29, "magnetic_order": "ferromagnetic", "kind_of_order_is_decided_in_this_method": true, "net_moment_μB_per_formula_unit": 6.0, "formation_energy_with_spin_orbit_eV_per_atom": -1.855, "band_gap_with_spin_orbit_eV": 0.0, "states_at_fermi_level_with_spin_orbit_per_eV_per_atom": 0.55, "dimensions_of_bonding": 3, "is_polar": false, "nearest_neighbours_Å": {"Li–S": 2.77, "Am–S": 2.78}, "neighbours": {"Li": "6 S at 2.77 Å [LiS₆ octahedron, angles 87 to 93°]", "Am": "6 S at 2.78 Å [AmS₆ octahedron]", "S": "3 Li at 2.77 Å and 3 Am at 2.78 Å"}, "shortest_distances_of_other_pairs_Å": {"Li–Am": 3.82}, "lowest_mixture_of_other_formulas": [{"formula": "Am3S4", "space_group": "I-43d", "share_of_atoms": 0.412, "formation_energy_eV_per_atom": -2.149, "structure_is_by_analogy": true}, {"formula": "Li2S", "space_group": "Fm-3m", "share_of_atoms": 0.375, "formation_energy_eV_per_atom": -1.511, "structure_is_from": "the Materials Project"}, {"formula": "Am10S19", "space_group": "P4_2/n", "share_of_atoms": 0.213, "formation_energy_eV_per_atom": -1.735, "structure_is_by_analogy": true}], "energy_above_that_mixture_meV_per_atom": 13}, "structure": {"cell": {"a": 4.024, "c": 18.219}, "sites": [["Li", "3a", 0, 0, 0], ["Am", "3b", 0, 0, 0.5], ["S", "6c", 0, 0, 0.2504]], "relaxed_in": "r²SCAN", "before_relaxation": {"source": "a guess, made by putting other elements into another crystal's structure, with its cell estimated from like compounds, by learned potentials and a fit to DFT's volumes", "space_group": "R-3m", "cell": {"a": 3.997, "c": 18.515}, "sites": [["Li", "3a", 0, 0, 0], ["Am", "3b", 0, 0, 0.5], ["S", "6c", 0, 0, 0.2516]]}}, "notes_on_the_results": {"notes": ["Through its 6 S, Li shares edges with 6 Li and 6 Am, and corners with 6 Am. Through its 6 S, Am shares edges with 6 Li and 6 Am, and corners with 6 Li.", "The formation energy is relative to bcc Li, distorted double hcp Am (antiferromagnetic in r²SCAN, unlike the real metal) and orthorhombic S₈.", "Another structure of this formula, one built by analogy with a form of LiSmS₂, in space group I4_1/amd, lies 6 meV per atom above the crystal.", "The relaxed crystal is itself among the listed phases, one built by analogy with a form of LiSmS₂."]}, "run_times": {"relaxation_and_ground_state": ["r²SCAN single point, 9 runs (spin-polarised): from 6 s (4 atoms, 108 k-points) to 37 s (8 atoms, 392 k-points, light settings) on 4 vCPUs (Intel Xeon), summing to 2.5 min.", "r²SCAN single point, 9 runs (spin-polarised): from 9 s (8 atoms, 128 k-points, light settings) to 59 s (16 atoms, 676 k-points) on 16 vCPUs, summing to 3.5 min.", "r²SCAN relaxation (4 atoms, 500 k-points, spin-polarised, 5 steps): 47 s on 4 vCPUs (Intel Xeon).", "r²SCAN relaxation (4 atoms, 2,704 k-points, spin-polarised, 5 steps): 54 s on 16 vCPUs (Intel Xeon).", "r²SCAN single point with band energies, 3 runs (4 atoms, 2,704 k-points, spin-polarised): from 26 s (bands at 35 k-points) to 33 s (bands at 264 k-points) on 16 vCPUs (Intel Xeon), summing to 86 s.", "r²SCAN single point with density of states (4 atoms, 1,568 k-points, spin-polarised): 13 s on 16 vCPUs (Intel Xeon).", "r²SCAN+SOC single point with density of states (4 atoms, 1,568 k-points): 61 s on 16 vCPUs (Intel Xeon).", "Together these used 2.1 vCPU-hours."]}}